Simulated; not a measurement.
{"formula": "AgMg2InSe4", "space_group": "Cm", "property": "electronic permittivity and Born charges", "method": {"name": "HSE06 perturbation theory, with the ions held, on the structure from r²SCAN+rVV10", "program": "dft", "known_error": "In our tests of HSE06 on 19 crystals without moments, the electronic permittivity was typically 2% from the measured one, and at worst 35% too low."}, "notes": ["Those differ slightly, which adds to the error of any difference between the runs, and can by itself fail a check.", "The structure's stability wasn't tested in HSE06.", "The remaining notes are on the crystal's structure and ground state.", "r²SCAN+rVV10 puts Cu's and Ag's filled d levels too high, so such a compound's gap is typically 0.6 to 1.1 eV too narrow, and can close."], "caution": "Some of these results are doubtful; see the notes after them.", "structure": {"cell": {"a": 15.444, "b": 4.238, "c": 7.34, "beta": 117.11}, "sites": [["Ag", "2a", 0, 0, 0], ["Mg", "2a", 0.2277, 0, 0.5757], ["Mg", "2a", 0.7388, 0, 0.0929], ["In", "2a", 0.4761, 0, 0.52], ["Se", "2a", 0.1876, 0, 0.2022], ["Se", "2a", 0.413, 0, 0.7843], ["Se", "2a", 0.6687, 0, 0.6945], ["Se", "2a", 0.9296, 0, 0.2799]], "relaxed_in": "r²SCAN+rVV10", "starting_structure": "a calculated one, made by putting other elements into a structure from the Materials Project or the Crystallography Open Database and relaxing it with the learned potential PET-OMat"}, "values": {"electronic_permittivity": null, "refractive_index": null, "principal_refractive_indices": null, "birefringence": null, "reflectance_below_the_gap": null, "electronic_polarisability_Å3_per_formula_unit": null, "electronic_permittivity_tensor": null, "born_charges_e": null}, "ground_state": {"method": "r²SCAN+rVV10", "program": "dft", "energy_above_hull_meV_per_atom": 36, "magnetic_order": "none"}, "notes_on_the_results": {"notes": ["The numbers that follow are only as calculated, and are too unsure to count as results. The response to a field didn't converge with the k-points of our usual mesh, and no finer one was run.", "Electronic permittivity ε∞, with the ions held: 5.40 along b, and from 5.36 to 5.44 in the plane of a and c, with a mean of 5.40. Well below the gap and above the vibrations, the mean gives a refractive index of 2.324, and the birefringence is 0.017.", "Born charges in e, as means over directions, with their range over an element's sites: Ag +1.11, Mg +1.92 to +1.97, In +2.78, Se −2.04 to −1.87.", "Where the gap without exact exchange is narrow or closed, as it is here, HSE06's electronic permittivity can be far off."]}, "run_times": {"this_property": ["HSE06 single point (8 atoms, 45 k-points): 31 s on 16 vCPUs (AMD EPYC).", "HSE06 DFPT permittivity and Born charges with their ground state (8 atoms, 45 k-points): 11 min on 32 vCPUs (AMD EPYC).", "r²SCAN DFPT permittivity and Born charges with their ground state (8 atoms, 45 k-points): 63 s on 16 vCPUs (AMD EPYC).", "r²SCAN DFPT permittivity and Born charges with their ground state (8 atoms, 200 k-points, further k-points of its own for the field's response): 84 s on 16 vCPUs (AMD EPYC).", "Together these used 6.6 vCPU-hours."]}}